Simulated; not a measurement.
{"series": "A molecule parts over two of the surface's atoms (the etchant: HX; the proton's relay: none; the surface: bare AlN(10-10); the earlier steps: 2 × HX on one N; the atoms to which its halves are drawn: Al and NH₂)", "what_changes": "the halogen X", "about": "These values are gathered from the members' own records, and the series may have further members that aren't given here. A pair of members is compared in the methods that have both. The methods disagree on it if two put it in opposite orders, each by more than any stated margin, and it's otherwise too close to tell if one is within that margin. Signs are counted likewise. A percentage is null where the mean size is within the margin. Agreement between methods doesn't show that they're right.", "quantities": [{"quantity": "the adsorption energy, in eV", "methods_and_checks": ["Plane-wave PAW DFT on slabs in VASP 6.6.1, with no zero-point terms. A learned potential proposed the structures, r²SCAN+rVV10 converged them, and any other method is a single point on those. This sort of step hasn't been checked against measurements. Where 17 saddles from the same search were set against experiments, mostly for small molecules on silicon and metals, r²SCAN+rVV10's energy from the gas was off by 0.38 eV on average (70% of their mean size), and too low in 16. These checks, and any counts of repeated searches, are from calculations in our DFT code, another code. The quickest 26 of 28 steps that were searched afresh in both codes had the same sort of outcome, though in one a search found only a part of the path. Their r²SCAN+rVV10 barriers and other energies differed by a mean 0.018 eV (under 2%), and by at most 0.05 eV but for two reaction energies (0.13 and 0.28 eV), whose searches probably found different products. The other 2 weren't compared. RPBE has no dispersion term, so can put a state that dispersion binds, as it does a large adsorbed molecule, far too high. The methods' agreement is therefore also counted without it."], "members": [{"member": "F", "r²SCAN+rVV10": -1.41, "HSE06-D3(BJ)": -1.28, "rev-vdW-DF2": -1.24, "RPBE": -0.83}, {"member": "Br", "note": "Its own record lists a doubt.", "r²SCAN+rVV10": -0.93, "HSE06-D3(BJ)": -0.99, "rev-vdW-DF2": -0.87, "RPBE": -0.35}], "agreement": {"margin": 0.03, "all methods but RPBE": {"on_each_member's_sign": {"agree": 2, "disagree": 0}, "on_each_pair's_order": {"agree": 1, "disagree": 0}}, "all methods": {"on_each_member's_sign": {"agree": 2, "disagree": 0}, "on_each_pair's_order": {"agree": 1, "disagree": 0}}, "HSE06-D3(BJ) against r²SCAN+rVV10": {"on_each_member's_sign": {"agree": 2, "disagree": 0}, "on_each_pair's_order": {"agree": 1, "disagree": 0}, "mean_difference": 0.035, "mean_absolute_difference_as_percent_of_the_mean_size": 8.1, "mean_absolute_difference_in_changes_between_members_as_percent_of_their_mean_size": 39.6}, "rev-vdW-DF2 against r²SCAN+rVV10": {"on_each_member's_sign": {"agree": 2, "disagree": 0}, "on_each_pair's_order": {"agree": 1, "disagree": 0}, "mean_difference": 0.115, "mean_absolute_difference_as_percent_of_the_mean_size": 9.8, "mean_absolute_difference_in_changes_between_members_as_percent_of_their_mean_size": 22.9}, "RPBE against r²SCAN+rVV10": {"on_each_member's_sign": {"agree": 2, "disagree": 0}, "on_each_pair's_order": {"agree": 1, "disagree": 0}, "mean_difference": 0.58, "mean_absolute_difference_as_percent_of_the_mean_size": 49.6, "mean_absolute_difference_in_changes_between_members_as_percent_of_their_mean_size": 0.0}}}, {"quantity": "the reaction energy, in eV", "methods_and_checks": ["Plane-wave PAW DFT on slabs in VASP 6.6.1, with no zero-point terms. A learned potential proposed the structures, r²SCAN+rVV10 converged them, and any other method is a single point on those. This sort of step hasn't been checked against measurements. Where 17 saddles from the same search were set against experiments, mostly for small molecules on silicon and metals, r²SCAN+rVV10's energy from the gas was off by 0.38 eV on average (70% of their mean size), and too low in 16. These checks, and any counts of repeated searches, are from calculations in our DFT code, another code. The quickest 26 of 28 steps that were searched afresh in both codes had the same sort of outcome, though in one a search found only a part of the path. Their r²SCAN+rVV10 barriers and other energies differed by a mean 0.018 eV (under 2%), and by at most 0.05 eV but for two reaction energies (0.13 and 0.28 eV), whose searches probably found different products. The other 2 weren't compared. RPBE has no dispersion term, so can put a state that dispersion binds, as it does a large adsorbed molecule, far too high. The methods' agreement is therefore also counted without it."], "members": [{"member": "F", "r²SCAN+rVV10": -0.7, "HSE06-D3(BJ)": -0.49, "rev-vdW-DF2": -0.67, "RPBE": -0.95}, {"member": "Cl", "note": "Its own record lists a doubt.", "r²SCAN+rVV10": 0.37, "HSE06-D3(BJ)": 0.3, "rev-vdW-DF2": 0.33, "RPBE": 0.34}, {"member": "Br", "note": "Its own record lists a doubt. It's to the lowest product found. The first search's product gives +0.87 eV in r²SCAN+rVV10. The lowest product also has Al74–Br97 and Al76–Br97 formed, which its energy includes.", "r²SCAN+rVV10": 0.66, "HSE06-D3(BJ)": 0.46, "rev-vdW-DF2": 0.54, "RPBE": 0.66}], "agreement": {"margin": 0.03, "all methods but RPBE": {"on_each_member's_sign": {"agree": 3, "disagree": 0}, "on_each_pair's_order": {"agree": 3, "disagree": 0}}, "all methods": {"on_each_member's_sign": {"agree": 3, "disagree": 0}, "on_each_pair's_order": {"agree": 3, "disagree": 0}}, "HSE06-D3(BJ) against r²SCAN+rVV10": {"on_each_member's_sign": {"agree": 3, "disagree": 0}, "on_each_pair's_order": {"agree": 3, "disagree": 0}, "mean_difference": -0.02, "mean_absolute_difference_as_percent_of_the_mean_size": 27.7, "mean_absolute_difference_in_changes_between_members_as_percent_of_their_mean_size": 30.1}, "rev-vdW-DF2 against r²SCAN+rVV10": {"on_each_member's_sign": {"agree": 3, "disagree": 0}, "on_each_pair's_order": {"agree": 3, "disagree": 0}, "mean_difference": -0.0433, "mean_absolute_difference_as_percent_of_the_mean_size": 11.0, "mean_absolute_difference_in_changes_between_members_as_percent_of_their_mean_size": 11.0}, "RPBE against r²SCAN+rVV10": {"on_each_member's_sign": {"agree": 3, "disagree": 0}, "on_each_pair's_order": {"agree": 3, "disagree": 0}, "mean_difference": -0.0933, "mean_absolute_difference_as_percent_of_the_mean_size": 16.2, "mean_absolute_difference_in_changes_between_members_as_percent_of_their_mean_size": 18.4}}}]}